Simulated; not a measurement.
{"formula": "TlLuTe2", "space_group": "R-3m", "property": "point defect", "of": {"defect": "N on Te's site"}, "method": {"name": "r²SCAN+rVV10 supercell at one k-point, searched from several starting structures in PBEsol, corrected for its size, and set against HSE06's band edges", "program": "VASP 6.6.1, with our DFT code for the band edges and the permittivity, and pydefect 0.10.1 for the correction", "known_error": "Twenty-four acceptors' levels were 0.26 eV from measured ones on average, and mostly too deep; formation energies were 0.5 eV off for Schottky and Frenkel pairs, nearly all in halides, and a like calculation of neutral oxygen vacancies was 0.8 eV off."}, "notes": ["Charges from +1 to −1 were calculated, in a supercell of 48 atoms whose images lie 12.1 Å apart. There, at one mean-value k-point, away from Γ, VASP relaxed ten defect structures with PBEsol, and then, with r²SCAN+rVV10, the best at each charge that the defect held. A relaxation stops, often at its first step in the second functional, once it is predicted to gain under 4 meV more in the first or 8 meV in the second, and that gain is counted. One that runs out of steps may have up to 50 meV left. The size correction (after Kumagai and Oba) uses a static permittivity of 19 to 23 by axis.", "N₂ is taken as no richer than at 1000 K and 1 bar, and all else is at 0 K.", "Only the nearest neighbours are listed, so longer bonds may be left out.", "The remaining notes are on the crystal's structure and ground state.", "Without spin–orbit coupling, a narrow gap in r²SCAN+rVV10 of a compound of Sb, Te, Hg or Tl can be too wide as well as too narrow.", "With spin–orbit coupling a gap in r²SCAN+rVV10 is usually too narrow, so it needn't be nearer the real one than the gap without."], "caution": "Some of these results are doubtful; see the notes after them.", "structure": {"cell": {"a": 4.336, "c": 24.289}, "sites": [["Tl", "3a", 0, 0, 0], ["Lu", "3b", 0, 0, 0.5], ["Te", "6c", 0, 0, 0.2369]], "relaxed_in": "r²SCAN+rVV10", "starting_structure": "a calculated one from the Materials Project"}, "values": {"host_band_gap_eV": 0.96, "stable_charges": [0, -1], "transition_levels": [{"charges": "0/-1", "above_valence_band_eV": 0.01, "below_conduction_band_eV": 0.95, "kind": "shallow acceptor"}], "formation_energy_with_fermi_level_at_valence_band_top_eV": {"0": 1.28, "-1": 1.28}, "formation_energy_with_fermi_level_in_mid_gap_eV": 0.8, "growth_for_these_energies": {"favours_the_defect": "most", "chemical_potentials_from_elements_at_0_K_eV": {"N": -1.03, "Te": -0.54}, "in_equilibrium_with": ["N₂ gas at 1000 K and 1 bar", "solid Tl₉LuTe₆ (structure by analogy)", "solid LuN from the Materials Project"]}}, "ground_state": {"method": "r²SCAN+rVV10", "program": "our DFT code", "energy_above_hull_meV_per_atom": 0, "magnetic_order": "none"}, "notes_on_the_results": {"notes": ["Aligned by the mean electrostatic potential, HSE06's valence-band top lies 0.07 eV below r²SCAN+rVV10's, and its conduction-band bottom 0.16 eV above r²SCAN+rVV10's, whose gap is 0.73 eV with the supercell's settings. These values leave out spin–orbit coupling, which narrows the ground state's gap by 0.14 eV. Unless it is said below, a deep level stays put while those edges move, so its depth changes by that edge's shift.", "The level (0/−1) is shallow: no deeper state of its hole was found by a search that began in PBEsol, and a hydrogen-like model with a calculated band mass of 0.21 free-electron masses binds it by under 0.01 eV.", "At a charge of −1, it has 3 Lu at 2.13 Å, where Te had 3 Lu at 3.03 Å and 3 Tl at 3.43 Å (of which 3 Tl are now 4.17 to 4.19 Å away), and lies 1.0 Å off the site.", "With the Fermi level at the valence-band top, the formation energy is 4.24 eV at a charge of +1. By these runs that charge is never stable, and in a larger cell the defect may not keep it."]}, "run_times": {"this_property": ["Our DFT code, r²SCAN single point, 2 runs (4 atoms): 6 s (81 k-points) and 7 s (338 k-points) on 4 vCPUs.", "Our DFT code, r²SCAN single point with band energies, 2 runs (4 atoms, 196 k-points): 7 s (bands at 14 k-points) and 10 s (bands at 99 k-points) on 4 vCPUs.", "Our DFT code, HSE06 single point with band energies (4 atoms, 108 k-points, bands at 3 k-points): 43 s on 16 vCPUs (Intel Xeon).", "Our DFT code, r²SCAN single point with band energies (4 atoms, 196 k-points, bands at 4 k-points): 11 s on 4 vCPUs (Intel Xeon).", "Our DFT code, r²SCAN DFPT Γ-point phonons, permittivity and Born charges with their ground state (4 atoms, 108 k-points, 256-point k-mesh for the density and further k-points of its own for the field's response): 3.2 min on 4 vCPUs (Intel Xeon).", "pydefect, finite-size charge corrections, 9 runs: 2 to 3 s each on 4 vCPUs (AMD EPYC), summing to 21 s.", "Its runs, timed or not, include those on the perfect crystal, and any on an element, but not those behind its hull of competing phases."]}}